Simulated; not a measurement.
{"formula": "Na2NbF6", "space_group": "P4_2/mnm", "property": "magnetic ordering temperature, exchange couplings and magnons", "method": {"name": "r²SCAN fit to collinear orders' energies, with a classical Monte Carlo", "program": "The DFT code and UppASD 6.0.2", "known_error": "On insulators in our tests, it came within a quarter of the measured ordering temperature for 8 of 17, and was mostly too high."}, "notes": ["These values belong to the calculated collinear order, which may well not be the real one, and another order would have others.", "The couplings are from the energies of collinear orders, with the relaxed crystal held. 10 runs were made, in cells of up to 36 atoms. The k-meshes have 32 to 64 points.", "The model leaves out anisotropy, which can hold a collinear order against a small gain.", "The Curie–Weiss temperature is much rougher than an ordering temperature, and can have the wrong sign where couplings compete.", "A coupling's neighbours are the number of such pairs that an atom of its first site has, on average.", "With the same couplings, quantum spins S would have mean-field and Curie–Weiss temperatures (S + 1)/S times as large as these classical ones.", "The remaining notes are on the crystal's structure and ground state.", "r²SCAN can choose the wrong magnetic order, or give one to a crystal that really has none."], "caution": "Some of these results are doubtful; see the notes after them.", "structure": {"cell": {"a": 4.997, "c": 10.28}, "sites": [["Na", "4e", 0, 0, 0.3326], ["Nb", "2a", 0, 0, 0], ["F", "4f", 0.275, 0.275, 0], ["F", "8j", 0.3142, 0.3142, 0.3517]], "relaxed_in": "r²SCAN", "starting_structure": "a measured one from the Crystallography Open Database"}, "values": {"curie_temperature_K": null, "mean_field_temperature_K": null, "curie_weiss_temperature_K": -0.33, "model_keeps_the_order": false, "magnon_bandwidth_meV": null, "mean_spins_with_what_they_induce_μB": {"Nb": 1.0}, "chief_couplings": [{"pair": "Nb–Nb", "distance_Å": 5.0, "neighbours": 4, "J_meV": -0.02}, {"pair": "Nb–Nb", "distance_Å": 6.24, "neighbours": 8, "J_meV": 0.0}, {"pair": "Nb–Nb", "distance_Å": 7.07, "neighbours": 2, "J_meV": 0.0}]}, "ground_state": {"method": "r²SCAN", "program": "dft", "energy_above_hull_meV_per_atom": 8, "magnetic_order": "ferromagnetic", "kind_of_order_is_decided_in_this_method": false}, "notes_on_the_results": {"notes": ["They are fitted to E = −Σ J e·e over pairs of unit vectors, so a positive J favours parallel spins. There are 3 couplings, out to 7.1 Å, which take in those of longer bonds. The fit misses the energies by 0.00 meV per spin, where those energies span 0.10 meV per spin. One of the orders lies 0.08 meV per spin below the calculated order.", "All of one atom's couplings add up to: Nb −0.09 meV.", "Cooled in UppASD, the model ends in a spiral or canted state, 0.09 meV per spin below this order. In that state the Nb–Nb pairs at 5.00 Å that are parallel in this order have a mean cosine of −1.00, and the Nb–Nb pairs at 6.24 Å that are parallel in this order have a mean cosine of 0.00.", "In a classical Monte Carlo (UppASD) the cooled state orders at 0.13 K, against 0.33 K in mean field. Since that state isn't the collinear order that was calculated, neither of its temperatures is given as a value. In one direction its order has next to no stiffness, since its layers or chains are hardly coupled or since couplings cancel, and a lone layer or chain of such spins never quite orders. So the Monte Carlo's figure is only an estimate: the temperature at which the order spreads across the finite sample that was simulated, or across one of its layers. Whether and where the real crystal orders would depend on its anisotropy and on quantum fluctuations, which are left out.", "The remaining notes are on the crystal's structure and ground state.", "The magnetic order is undecided, since the lowest states are too close to rank with confidence.", "Without a U, the gap in r²SCAN of a compound with moments on an open d shell can be several times too narrow."]}, "run_times": {"this_property": ["r²SCAN single point, 2 runs (18 atoms, 64 k-points, spin-polarised): 15 to 16 s each on 4 vCPUs (AMD EPYC).", "r²SCAN single point, 8 runs (36 atoms, spin-polarised): from 11 s (36 k-points) to 22 s (32 k-points) on 16 vCPUs (AMD EPYC), summing to 2.0 min.", "UppASD, classical Heisenberg Monte Carlo temperature scan with the model's ground state (2 spins and 14 couplings per cell, supercells of some thousands of spins): 42 s on 16 vCPUs (AMD EPYC).", "Together these used 45 vCPU-minutes."]}}